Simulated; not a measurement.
{"formula": "LiCaSi2", "space_group": "Pnma", "property": "orbital make-up of the electronic states", "method": {"name": "r²SCAN, with Löwdin's projections of the states", "program": "our DFT code", "known_error": "In our tests on 61 crystals, our DFT code and VASP agreed within 0.05 eV on a centre and 1 point on a share nine times in ten, but another choice of orbitals often changes a share by 10 to 60% of itself, and typically moves a centre by 0.1 eV, or by 0.3 for an early metal's d and 0.7 for a metal's p."}, "notes": ["Our DFT code projects the states on free atoms' orbitals, made orthogonal by Löwdin's method, and our own script averages over energy, so counts and shares are approximate.", "A shell's centre is the mean energy of the middle 80% of its filled states, over all its element's atoms, and its marks are the means around their 10% and 90% points. Its count includes its share of the bonds, so a formally empty shell has one too.", "Energies are from the Fermi level, and states are counted down to −17 eV. A shell may have gaps between its marks, so its centre is a mean and needn't be a level. Weight in a distant band can pull a mark far out, and the centre too.", "Densities of states are of both spins, and are converged to about 5%, except beside narrow peaks and in dips. Those at the Fermi level are averaged over about 0.1 eV, so beside a steep edge they take in its tail.", "The rest of the states lies in shells that aren't named, such as most elements' outer s, or in no orbital, as between the atoms. Most metals' empty p shells aren't projected on, so their neighbours' counts and shares take in part of that weight.", "The empty d shell of Ca is projected on for the shares, and not for the counts.", "The d shell of Ca is wide enough to take in part of the neighbours' states, so its weight at the Fermi level can be too high."], "structure": {"cell": {"a": 7.953, "b": 3.802, "c": 10.638}, "sites": [["Li", "4c", 0.0011, 0.25, 0.1119], ["Ca", "4c", 0.3671, 0.25, 0.8641], ["Si", "4c", 0.2688, 0.25, 0.5685], ["Si", "4c", 0.3328, 0.25, 0.1734]], "relaxed_in": "r²SCAN", "starting_structure": "a measured one from the Crystallography Open Database"}, "values": {"filled_shells": {"Si 3p": {"electrons_per_atom": 3.4, "centre_eV": -2.69, "lower_mark_eV": -6.5, "upper_mark_eV": -0.7}}, "states_at_the_fermi_level_per_eV_per_atom": 0.35, "mean_states_per_eV_per_atom_in_ranges_from_the_fermi_level": {"−1.5 to 0 eV": 0.36, "−0.3 to 0 eV": 0.3, "0 to 0.3 eV": 0.28, "0 to 1.5 eV": 0.24}, "shares_at_the_fermi_level_percent": {"Si 3p": 58, "Ca 3d": 30, "the rest": 12}, "states_at_the_fermi_level_per_eV_per_atom_of_its_element": {"Ca 3d": 0.42, "Si 3p": 0.4}}, "ground_state": {"method": "r²SCAN", "program": "our DFT code", "energy_above_hull_meV_per_atom": 0, "magnetic_order": "none"}, "notes_on_the_results": {"notes": ["Within 1.5 eV of the Fermi level the density of states, per eV and atom and averaged over about 0.1 eV, is highest (0.60) at −1.45 eV. Within 1.5 eV of the Fermi level it is lowest (0.11) at +0.75 eV."]}, "run_times": {"this_property": ["Our DFT code, r²SCAN single point with density of states, 2 runs (16 atoms, 180 k-points, 1,071-point k-mesh for the density of states): 22 to 23 s each on 16 vCPUs (AMD EPYC).", "Of these, the runs added for the analysis of the shells (methods run: r²SCAN) used 6.1 vCPU-minutes.", "Of these, the runs added for the analysis of the Fermi level (methods run: r²SCAN) used 5.9 vCPU-minutes.", "A calculation may also rest on runs that weren't added for it."]}}